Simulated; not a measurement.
{"formula": "Ag3PdSc3O8", "space_group": "C2/m", "property": "band gap under pressure", "method": {"name": "r²SCAN, from cells of slightly less and more volume with the shape and atoms relaxed, at 0 K", "program": "dft", "known_error": "In our tests of r²SCAN on nine mostly stiff crystals without moments, the gap's dE/d ln V was on average 1.0 eV from the measured one and its dE/dP 7 meV per GPa, though a soft crystal's error per GPa can be many times that."}, "notes": ["The remaining notes are on the crystal's structure and ground state.", "r²SCAN puts Cu's and Ag's filled d levels too high, so such a compound's gap is typically 0.8 to 1.5 eV too narrow, and can close."], "caution": "Some of these results are doubtful; see the notes after them.", "structure": {"cell": {"a": 10.95, "b": 6.285, "c": 7.523, "beta": 124.53}, "sites": [["Ag", "2a", 0, 0, 0], ["Ag", "4e", 0.25, 0.25, 0], ["Pd", "2d", 0, 0.5, 0.5], ["Sc", "2c", 0, 0, 0.5], ["Sc", "4f", 0.25, 0.25, 0.5], ["O", "4i", 0.0998, 0, 0.3344], ["O", "4i", 0.4004, 0, 0.6601], ["O", "8j", 0.1451, 0.2582, 0.6685]], "relaxed_in": "r²SCAN", "starting_structure": "a calculated one from the Alexandria database"}, "values": {"gap_slope_with_pressure_meV_per_GPa": null, "gap_slope_with_log_volume_eV": null, "least_direct_gap_slope_with_log_volume_eV": -1.03, "hydrostatic_bulk_modulus_GPa": 91.9}, "ground_state": {"method": "r²SCAN", "program": "dft", "energy_above_hull_meV_per_atom": 70, "band_gap_eV": 1.25, "magnetic_order": "none"}, "notes_on_the_results": {"notes": ["With 2% less and more volume (steps of 0.02 in ln V), and the shape and atoms relaxed, the pressure changes by +1.70 and −1.98 GPa, which is a bulk modulus of 91.9 GPa. Each 1% of volume changes a by 0.34%, b by 0.28% and c by −0.52%, and the angles too.", "The r²SCAN gap changes by +6 meV when squeezed and by −15 meV when stretched. Those make no single slope. The squeezed side alone gives a dE/d ln V of −0.29 eV and the stretched side −0.75, and neither counts as a result.", "The least direct gap changes by +19 meV when squeezed and by −23 meV when stretched, so its dE/d ln V is −1.03 eV and its dE/dP is 11.3 meV per GPa."]}, "run_times": {"this_property": ["r²SCAN relaxation in a fixed cell, 9 runs (15 atoms, 180 k-points): from 8 s (1 step) to 15 s (3 steps) on 16 vCPUs (AMD EPYC), summing to 1.7 min.", "r²SCAN single point with band energies, 3 runs (15 atoms, 45 k-points, bands at 60 k-points): 5 to 8 s each on 16 vCPUs, summing to 19 s.", "Together these used 32 vCPU-minutes."]}}